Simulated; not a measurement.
{"formula": "Mo2BC", "space_group": "Cmcm", "property": "relaxed structure and ground state", "method": {"name": "SCAN", "program": "VASP 6.6.1", "in_general": "The crystal is relaxed with density functional theory in VASP, a plane-wave PAW code, using SCAN, a meta-GGA functional, with spin. DFT starts from a learned potential's guess (PET-MAD or PET-OMat) where that lies near the starting structure, and from the starting structure too where the guess goes far. A few collinear magnetic orders are tried wherever a moment survives, and the relaxation keeps the starting symmetry unless such an order lowers it. All this is at 0 K, for perfectly ordered crystals, without zero-point energy, spin–orbit coupling, a Hubbard U or long-range dispersion forces. VASP gives the energies, forces and stresses, and our own optimiser moves the atoms and the cell, with the stress corrected for the finite cutoff."}, "structure": {"cell": {"a": 3.088, "b": 17.417, "c": 3.055}, "sites": [["Mo", "4c", 0, 0.0722, 0.25], ["Mo", "4c", 0, 0.3154, 0.25], ["B", "4c", 0, 0.472, 0.25], ["C", "4c", 0, 0.1917, 0.25]], "relaxed_in": "SCAN", "starting_structure": "a calculated one from the Materials Project", "before_relaxation": {"space_group": "Cmcm", "cell": {"a": 3.115, "b": 17.541, "c": 3.077}, "sites": [["Mo", "4c", 0, 0.0719, 0.25], ["Mo", "4c", 0, 0.3145, 0.25], ["B", "4c", 0, 0.4721, 0.25], ["C", "4c", 0, 0.1912, 0.25]]}}, "values": {"volume_Å3_per_atom": 10.27, "density_g_per_cm3": 8.68, "formation_energy_eV_per_atom": -0.219, "band_gap_eV": 0.0, "magnetic_order": "none"}, "notes_on_the_results": {"notes": ["Relaxed Mo₂BC: space group Cmcm, 8 atoms in the primitive cell, 10.27 Å³ per atom, 8.68 g/cm³", "Neighbours: Mo1 has 1 C at 2.08 Å, 6 B (4 at 2.30 and 2 at 2.33 Å) and 10 Mo at 2.92 to 3.09 Å. Mo2 has 5 C (1 at 2.16 and 4 at 2.18 Å), 1 B at 2.73 Å and 12 Mo at 2.92 to 3.15 Å [MoC₅B octahedron, uneven bonds, angles 87 to 93°]. B has 2 B at 1.81 Å (115° apart) and 7 Mo (4 at 2.30, 2 at 2.33 and 1 at 2.73 Å). C has 6 Mo (1 at 2.08, 1 at 2.16 and 4 at 2.18 Å).", "Formation energy: −0.219 eV per atom, from bcc Mo (space group Im-3m), α-rhombohedral B (space group R-3m) and graphite (space group P6_3/mmc).", "Magnetism: no moments. No lower state came from starting with parallel spins.", "Band gap (SCAN): none, so it is a metal. The density of states at the Fermi level, averaged over about 0.1 eV, is 0.35 per eV per atom."]}, "run_times": {"this_calculation": ["VASP, SCAN single point, 4 runs (8 atoms): from 87 s (280 k-points, light settings) to 3.5 min (280 k-points, spin-polarised, light settings) on 4 vCPUs (AMD EPYC), summing to 9.9 min.", "The learned potential PET-OMat, finite-difference Hessian to precondition DFT's relaxation, 2 runs (8 atoms): 8 to 9 s each on 4 vCPUs (Intel Xeon).", "VASP, SCAN relaxation, 2 runs (8 atoms): 3.5 min (240 k-points, 5 steps) and 4.5 min (640 k-points, 3 steps) on 16 vCPUs.", "VASP, SCAN single point with band energies (8 atoms, 640 k-points, bands at 264 k-points): 4.0 min on 16 vCPUs (Intel Xeon).", "Together these used 3.9 vCPU-hours."]}}